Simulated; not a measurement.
{"formula": "Sc2PtAs", "space_group": "Amm2", "property": "electric field gradients and quadrupole couplings", "method": {"name": "r²SCAN", "program": "dft", "known_error": "In our tests on 74 crystals, 83 quadrupole couplings of various elements lay typically 10% from the measured ones, and within 25% four times in five, though small ones can be far off."}, "notes": ["The gradients are for atoms at rest. Vzz is the tensor's principal value of largest size. A coupling is the size of eQVzz/h, for the isotope's tabulated quadrupole moment Q (Stone, IAEA, INDC(NDS)-0833, 2021). A site's number counts its element's sites in the structure's order.", "Spin–orbit coupling is left out, which can move the gradients at and beside Pt. In our tests it moved some heavy elements' by next to nothing, and Bi's in Bi₂Se₃ by over half."], "caution": "Some of these results are doubtful; see the notes after them.", "values": {"sites": {"Sc1": {"Vzz_1e21_V_per_m2": -3.36, "asymmetry": 0.22, "isotope": "45Sc", "quadrupole_coupling_size_MHz": 17.9, "highest_NQR_line_MHz": 3.82}, "Sc2": {"Vzz_1e21_V_per_m2": -3.22, "asymmetry": 0.95, "isotope": "45Sc", "quadrupole_coupling_size_MHz": 17.1, "highest_NQR_line_MHz": 3.31}, "Pt": {"Vzz_1e21_V_per_m2": null}, "As": {"Vzz_1e21_V_per_m2": -7.03, "asymmetry": 0.24, "Vzz_axis": "along b", "isotope": "75As", "quadrupole_coupling_size_MHz": 52.9, "highest_NQR_line_MHz": 26.7}}}, "structure": {"cell": {"a": 3.999, "b": 3.735, "c": 10.171}, "sites": [["Sc", "2a", 0, 0, 0], ["Sc", "2b", 0.5, 0, 0.2827], ["Pt", "2a", 0, 0, 0.7365], ["As", "2b", 0.5, 0, 0.556]], "relaxed_in": "r²SCAN", "starting_structure": "a calculated one from the Alexandria database"}, "ground_state": {"method": "r²SCAN", "program": "dft", "energy_above_hull_meV_per_atom": 95, "magnetic_order": "none"}, "notes_on_the_results": {"notes": ["In 10²¹ V/m², Vzz comes out as −7.92 (asymmetry 0.70) at Pt. That isn't given as a value, since it's what is left of large parts that cancel, on which our codes have disagreed.", "By Löwdin's projections, As's p orbital along the axis of Vzz holds 1.42 electrons, and the two across it 1.37 each on average. These counts move charge from anions to cations, so they compare only between sites with like neighbours, and to about 0.03 electron. In our tests an imbalance of under 0.2 electron followed the gradient poorly.", "At Sc1 and Sc2, a coarser mesh of k-points may change the gradient by up to a quarter, or by 0.04 × 10²¹ V/m² where it is small.", "Where the asymmetry is near 1, Vzz's sign and axis say little."]}, "run_times": {"this_property": ["r²SCAN single point with electric field gradients, 2 runs (4 atoms): 19 s (5,400 k-points) and 56 s (13,068 k-points) on 16 vCPUs.", "r²SCAN single point (4 atoms, 3,024 k-points): 64 s on 4 vCPUs (Intel Xeon).", "Together these used 24 vCPU-minutes."]}}